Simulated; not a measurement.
{"formula": "Ba5As", "space_group": "C2/m", "property": "electric field gradients and quadrupole couplings", "method": {"name": "r²SCAN", "program": "dft", "known_error": "In our tests on 74 crystals, none a known magnet or with a U, 83 quadrupole couplings lay typically 10% from the measured ones, but small ones can be far off, and in four salts with nearly degenerate d orbitals Fe's Mössbauer splittings were mostly 1.6 to 3 times too large."}, "notes": ["The gradients are for atoms at rest. Vzz is the tensor's principal value of largest size. A coupling is the size of eQVzz/h, for the isotope's tabulated quadrupole moment Q (Stone, IAEA, INDC(NDS)-0833, 2021). A site's number counts its element's sites in the structure's order.", "The gradients are those of the magnetic state, whose order, uneven filling of the orbitals or slight distortion can give a site a gradient or an asymmetry that the structure's symmetry forbids. Where it makes a site's atoms differ, the largest is given. An NQR line leaves out the hyperfine field of that order, which would split it."], "caution": "Some of these results are doubtful; see the notes after them.", "values": {"sites": {"Ba1": {"Vzz_1e21_V_per_m2": -5.91, "asymmetry": 0.71, "isotope": "137Ba", "quadrupole_coupling_size_MHz": 33.7, "highest_NQR_line_MHz": 18.2}, "Ba2": {"Vzz_1e21_V_per_m2": -3.91, "asymmetry": 0.52, "isotope": "137Ba", "quadrupole_coupling_size_MHz": 22.3, "highest_NQR_line_MHz": 11.7}, "Ba3": {"Vzz_1e21_V_per_m2": 12.7, "asymmetry": 0.7, "isotope": "137Ba", "quadrupole_coupling_size_MHz": 72.7, "highest_NQR_line_MHz": 39.2}, "As": {"Vzz_1e21_V_per_m2": 5.93, "asymmetry": 0.86, "Vzz_axis": "at 85° to its shortest bond (to Ba)", "isotope": "75As", "quadrupole_coupling_size_MHz": 44.6, "highest_NQR_line_MHz": 24.9}}}, "structure": {"cell": {"a": 15.717, "b": 4.249, "c": 11.343, "beta": 119.13}, "sites": [["Ba", "2a", 0, 0, 0], ["Ba", "4i", 0.3378, 0, 0.249], ["Ba", "4i", 0.393, 0, 0.613], ["As", "2c", 0, 0, 0.5]], "relaxed_in": "r²SCAN", "starting_structure": "a calculated one from the Alexandria database"}, "ground_state": {"method": "r²SCAN", "program": "dft", "energy_above_hull_meV_per_atom": 84, "magnetic_order": "ferromagnetic", "kind_of_order_is_decided_in_this_method": false}, "notes_on_the_results": {"notes": ["At Ba1, Ba2 and Ba3, a coarser mesh of k-points may change the gradient by up to a quarter, or by 0.04 × 10²¹ V/m² where it is small.", "Where the asymmetry is near 1, Vzz's sign and axis say little.", "The remaining notes are on the crystal's structure and ground state.", "The magnetic order is undecided, since no order with opposed spins was tried. DFT often gives a metal weak moments that the real one lacks, so this one's may not be real."]}, "run_times": {"this_property": ["r²SCAN single point with electric field gradients, 2 runs (6 atoms, spin-polarised): 15 min (1,200 k-points) and 15 min (640 k-points) on 16 vCPUs (AMD EPYC).", "r²SCAN single point (6 atoms, 288 k-points, spin-polarised): 6.2 min on 16 vCPUs (AMD EPYC).", "Together these used 9.4 vCPU-hours."]}}